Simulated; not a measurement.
{"series": "Responses to fields and strains: HfO2 with n Zr on cation sites, in a cell of 32 formula units, with the dopants filling adjacent cation planes in turn, normal to the polar phase's a axis, stress-free", "what_changes": "the number n", "about": "These values are gathered from the members' own records, and the series may have further members that aren't given here. A pair of members is compared in the methods that have both. The methods disagree on it if two put it in opposite orders, each by more than any stated margin, and it's otherwise too close to tell if one is within that margin. Signs are counted likewise. A percentage is null where the mean size is within the margin. Agreement between methods doesn't show that they're right.", "quantities": [{"quantity": "the polar phase's mean static permittivity", "methods_and_checks": ["DFT, for one domain at 0 K, from structures that the learned potential PET-MAD proposed. Each functional has its own relaxations. Against measurements, the static permittivity of stress-free cells in r²SCAN+rVV10 had errors of −31 to +145% (8 values) in HfO2 and its alloys and −11 to +27% (6 values) in ZrO2 and its alloys."], "members": [{"member": "n = 0 (Hf32O64)", "r²SCAN+rVV10": 20.9, "r²SCAN": 21.6, "PBEsol": 22.3, "LDA": 21.1, "HSE06": 20.8}, {"member": "n = 8 (Hf24Zr8O64)", "r²SCAN+rVV10": 21.9, "r²SCAN": 22.6, "PBEsol": 23.2, "LDA": 21.9, "HSE06": 21.7}, {"member": "n = 16 (Hf16Zr16O64)", "r²SCAN+rVV10": 22.9, "r²SCAN": 23.6, "PBEsol": 24.2, "LDA": 22.7, "HSE06": 22.7}, {"member": "n = 24 (Zr24Hf8O64)", "r²SCAN+rVV10": 23.9, "r²SCAN": 24.7, "PBEsol": 25.3, "LDA": 23.6, "HSE06": 23.7}], "agreement": {"margin": 0.2, "all methods": {"on_each_member's_sign": {"agree": 4, "disagree": 0}, "on_each_pair's_order": {"agree": 6, "disagree": 0}}, "r²SCAN against r²SCAN+rVV10": {"on_each_member's_sign": {"agree": 4, "disagree": 0}, "on_each_pair's_order": {"agree": 6, "disagree": 0}, "mean_difference": 0.725, "mean_absolute_difference_as_percent_of_the_mean_size": 3.2, "mean_absolute_difference_in_changes_between_members_as_percent_of_their_mean_size": 3.0}, "PBEsol against r²SCAN+rVV10": {"on_each_member's_sign": {"agree": 4, "disagree": 0}, "on_each_pair's_order": {"agree": 6, "disagree": 0}, "mean_difference": 1.35, "mean_absolute_difference_as_percent_of_the_mean_size": 6.0, "mean_absolute_difference_in_changes_between_members_as_percent_of_their_mean_size": 4.0}, "LDA against r²SCAN+rVV10": {"on_each_member's_sign": {"agree": 4, "disagree": 0}, "on_each_pair's_order": {"agree": 6, "disagree": 0}, "mean_difference": -0.075, "mean_absolute_difference_as_percent_of_the_mean_size": 0.8, "mean_absolute_difference_in_changes_between_members_as_percent_of_their_mean_size": 17.0}, "HSE06 against r²SCAN+rVV10": {"on_each_member's_sign": {"agree": 4, "disagree": 0}, "on_each_pair's_order": {"agree": 6, "disagree": 0}, "mean_difference": -0.175, "mean_absolute_difference_as_percent_of_the_mean_size": 0.8, "mean_absolute_difference_in_changes_between_members_as_percent_of_their_mean_size": 3.0}}}, {"quantity": "the polar phase's e33, in C/m²", "methods_and_checks": ["DFT, for one domain at 0 K, from structures that the learned potential PET-MAD proposed. Each functional has its own relaxations. Signs are for an axis along the polarisation, as counted from the fluorite structure. This quantity wasn't checked against measurements in HfO2 or ZrO2."], "members": [{"member": "n = 0 (Hf32O64)", "r²SCAN+rVV10": -1.4, "r²SCAN": -1.27, "PBEsol": -1.34, "LDA": -1.47, "HSE06": -1.3}, {"member": "n = 8 (Hf24Zr8O64)", "r²SCAN+rVV10": -1.46, "r²SCAN": -1.33, "PBEsol": -1.39, "LDA": -1.55, "HSE06": -1.32}, {"member": "n = 16 (Hf16Zr16O64)", "r²SCAN+rVV10": -1.53, "r²SCAN": -1.39, "PBEsol": -1.45, "LDA": -1.63, "HSE06": -1.36}, {"member": "n = 24 (Zr24Hf8O64)", "r²SCAN+rVV10": -1.6, "r²SCAN": -1.44, "PBEsol": -1.51, "LDA": -1.7, "HSE06": -1.38}], "agreement": {"margin": 0.015, "all methods": {"on_each_member's_sign": {"agree": 4, "disagree": 0}, "on_each_pair's_order": {"agree": 6, "disagree": 0}}, "r²SCAN against r²SCAN+rVV10": {"on_each_member's_sign": {"agree": 4, "disagree": 0}, "on_each_pair's_order": {"agree": 6, "disagree": 0}, "mean_difference": 0.14, "mean_absolute_difference_as_percent_of_the_mean_size": 9.3, "mean_absolute_difference_in_changes_between_members_as_percent_of_their_mean_size": 14.9}, "PBEsol against r²SCAN+rVV10": {"on_each_member's_sign": {"agree": 4, "disagree": 0}, "on_each_pair's_order": {"agree": 6, "disagree": 0}, "mean_difference": 0.075, "mean_absolute_difference_as_percent_of_the_mean_size": 5.0, "mean_absolute_difference_in_changes_between_members_as_percent_of_their_mean_size": 14.9}, "LDA against r²SCAN+rVV10": {"on_each_member's_sign": {"agree": 4, "disagree": 0}, "on_each_pair's_order": {"agree": 6, "disagree": 0}, "mean_difference": -0.09, "mean_absolute_difference_as_percent_of_the_mean_size": 6.0, "mean_absolute_difference_in_changes_between_members_as_percent_of_their_mean_size": 14.9}, "HSE06 against r²SCAN+rVV10": {"on_each_member's_sign": {"agree": 4, "disagree": 0}, "on_each_pair's_order": {"agree": 6, "disagree": 0}, "mean_difference": 0.157, "mean_absolute_difference_as_percent_of_the_mean_size": 10.5, "mean_absolute_difference_in_changes_between_members_as_percent_of_their_mean_size": 58.2}}}, {"quantity": "the polar phase's d33 with its plane clamped, in pm/V", "methods_and_checks": ["DFT, for one domain at 0 K, from structures that the learned potential PET-MAD proposed. Each functional has its own relaxations. Signs are for an axis along the polarisation, as counted from the fluorite structure. This quantity wasn't checked against measurements in HfO2 or ZrO2."], "members": [{"member": "n = 0 (Hf32O64)", "r²SCAN+rVV10": -3.42, "r²SCAN": -3.1, "PBEsol": -3.42, "LDA": -3.64, "HSE06": -3.11}, {"member": "n = 8 (Hf24Zr8O64)", "r²SCAN+rVV10": -3.67, "r²SCAN": -3.3, "PBEsol": -3.63, "LDA": -3.91, "HSE06": -3.22}, {"member": "n = 16 (Hf16Zr16O64)", "r²SCAN+rVV10": -3.93, "r²SCAN": -3.51, "PBEsol": -3.85, "LDA": -4.2, "HSE06": -3.33}, {"member": "n = 24 (Zr24Hf8O64)", "r²SCAN+rVV10": -4.18, "r²SCAN": -3.71, "PBEsol": -4.07, "LDA": -4.48, "HSE06": -3.44}], "agreement": {"margin": 0.05, "all methods": {"on_each_member's_sign": {"agree": 4, "disagree": 0}, "on_each_pair's_order": {"agree": 6, "disagree": 0}}, "r²SCAN against r²SCAN+rVV10": {"on_each_member's_sign": {"agree": 4, "disagree": 0}, "on_each_pair's_order": {"agree": 6, "disagree": 0}, "mean_difference": 0.395, "mean_absolute_difference_as_percent_of_the_mean_size": 10.4, "mean_absolute_difference_in_changes_between_members_as_percent_of_their_mean_size": 19.7}, "PBEsol against r²SCAN+rVV10": {"on_each_member's_sign": {"agree": 4, "disagree": 0}, "on_each_pair's_order": {"agree": 6, "disagree": 0}, "mean_difference": 0.0575, "mean_absolute_difference_as_percent_of_the_mean_size": 1.5, "mean_absolute_difference_in_changes_between_members_as_percent_of_their_mean_size": 14.6}, "LDA against r²SCAN+rVV10": {"on_each_member's_sign": {"agree": 4, "disagree": 0}, "on_each_pair's_order": {"agree": 6, "disagree": 0}, "mean_difference": -0.258, "mean_absolute_difference_as_percent_of_the_mean_size": 6.8, "mean_absolute_difference_in_changes_between_members_as_percent_of_their_mean_size": 10.6}, "HSE06 against r²SCAN+rVV10": {"on_each_member's_sign": {"agree": 4, "disagree": 0}, "on_each_pair's_order": {"agree": 6, "disagree": 0}, "mean_difference": 0.525, "mean_absolute_difference_as_percent_of_the_mean_size": 13.8, "mean_absolute_difference_in_changes_between_members_as_percent_of_their_mean_size": 56.7}}}, {"quantity": "the tetragonal phase's mean static permittivity", "methods_and_checks": ["DFT, for one domain at 0 K, from structures that the learned potential PET-MAD proposed. Each functional has its own relaxations. Against measurements, the static permittivity of stress-free cells in r²SCAN+rVV10 had errors of −31 to +145% (8 values) in HfO2 and its alloys and −11 to +27% (6 values) in ZrO2 and its alloys."], "members": [{"member": "n = 0 (Hf32O64)", "r²SCAN+rVV10": 79.6, "r²SCAN": 122.1, "PBEsol": 85.4, "LDA": 56.2, "HSE06": 81.3}, {"member": "n = 8 (Hf24Zr8O64)", "r²SCAN+rVV10": 72.9, "r²SCAN": 111.3, "PBEsol": 76.6, "LDA": 51.6, "HSE06": 74.5}, {"member": "n = 16 (Hf16Zr16O64)", "r²SCAN+rVV10": 67.6, "r²SCAN": 105.2, "PBEsol": 70.0, "LDA": 48.0, "HSE06": 69.4}, {"member": "n = 24 (Zr24Hf8O64)", "r²SCAN+rVV10": 56.3, "r²SCAN": 73.1, "PBEsol": 58.9, "LDA": 43.5, "HSE06": 59.3}], "agreement": {"margin": 0.6, "all methods": {"on_each_member's_sign": {"agree": 4, "disagree": 0}, "on_each_pair's_order": {"agree": 6, "disagree": 0}}, "r²SCAN against r²SCAN+rVV10": {"on_each_member's_sign": {"agree": 4, "disagree": 0}, "on_each_pair's_order": {"agree": 6, "disagree": 0}, "mean_difference": 33.8, "mean_absolute_difference_as_percent_of_the_mean_size": 49.0, "mean_absolute_difference_in_changes_between_members_as_percent_of_their_mean_size": 103.6}, "PBEsol against r²SCAN+rVV10": {"on_each_member's_sign": {"agree": 4, "disagree": 0}, "on_each_pair's_order": {"agree": 6, "disagree": 0}, "mean_difference": 3.63, "mean_absolute_difference_as_percent_of_the_mean_size": 5.2, "mean_absolute_difference_in_changes_between_members_as_percent_of_their_mean_size": 15.0}, "LDA against r²SCAN+rVV10": {"on_each_member's_sign": {"agree": 4, "disagree": 0}, "on_each_pair's_order": {"agree": 6, "disagree": 0}, "mean_difference": -19.3, "mean_absolute_difference_as_percent_of_the_mean_size": 27.9, "mean_absolute_difference_in_changes_between_members_as_percent_of_their_mean_size": 44.5}, "HSE06 against r²SCAN+rVV10": {"on_each_member's_sign": {"agree": 4, "disagree": 0}, "on_each_pair's_order": {"agree": 6, "disagree": 0}, "mean_difference": 2.03, "mean_absolute_difference_as_percent_of_the_mean_size": 2.9, "mean_absolute_difference_in_changes_between_members_as_percent_of_their_mean_size": 5.7}}}, {"quantity": "the monoclinic phase's mean static permittivity", "methods_and_checks": ["DFT, for one domain at 0 K, from structures that the learned potential PET-MAD proposed. Each functional has its own relaxations. Against measurements, the static permittivity of stress-free cells in r²SCAN+rVV10 had errors of −31 to +145% (8 values) in HfO2 and its alloys and −11 to +27% (6 values) in ZrO2 and its alloys."], "members": [{"member": "n = 0 (Hf32O64)", "r²SCAN+rVV10": 17.3, "r²SCAN": 17.6, "PBEsol": 18.2, "LDA": 17.5, "HSE06": 17.0}, {"member": "n = 8 (Hf24Zr8O64)", "r²SCAN+rVV10": 17.9, "r²SCAN": 18.2, "PBEsol": 18.8, "LDA": 18.0, "HSE06": 17.5}, {"member": "n = 16 (Hf16Zr16O64)", "r²SCAN+rVV10": 18.5, "r²SCAN": 18.8, "PBEsol": 19.4, "LDA": 18.5, "HSE06": 18.1}, {"member": "n = 24 (Zr24Hf8O64)", "r²SCAN+rVV10": 19.2, "r²SCAN": 19.5, "PBEsol": 20.0, "LDA": 19.0, "HSE06": 18.7}], "agreement": {"margin": 0.2, "all methods": {"on_each_member's_sign": {"agree": 4, "disagree": 0}, "on_each_pair's_order": {"agree": 6, "disagree": 0}}, "r²SCAN against r²SCAN+rVV10": {"on_each_member's_sign": {"agree": 4, "disagree": 0}, "on_each_pair's_order": {"agree": 6, "disagree": 0}, "mean_difference": 0.3, "mean_absolute_difference_as_percent_of_the_mean_size": 1.6, "mean_absolute_difference_in_changes_between_members_as_percent_of_their_mean_size": 0.0}, "PBEsol against r²SCAN+rVV10": {"on_each_member's_sign": {"agree": 4, "disagree": 0}, "on_each_pair's_order": {"agree": 6, "disagree": 0}, "mean_difference": 0.875, "mean_absolute_difference_as_percent_of_the_mean_size": 4.8, "mean_absolute_difference_in_changes_between_members_as_percent_of_their_mean_size": 4.8}, "LDA against r²SCAN+rVV10": {"on_each_member's_sign": {"agree": 4, "disagree": 0}, "on_each_pair's_order": {"agree": 6, "disagree": 0}, "mean_difference": 0.025, "mean_absolute_difference_as_percent_of_the_mean_size": 0.7, "mean_absolute_difference_in_changes_between_members_as_percent_of_their_mean_size": 20.6}, "HSE06 against r²SCAN+rVV10": {"on_each_member's_sign": {"agree": 4, "disagree": 0}, "on_each_pair's_order": {"agree": 6, "disagree": 0}, "mean_difference": -0.4, "mean_absolute_difference_as_percent_of_the_mean_size": 2.2, "mean_absolute_difference_in_changes_between_members_as_percent_of_their_mean_size": 9.5}}}]}